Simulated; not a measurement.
{"formula": "Ca2SeS", "space_group": "R-3m", "property": "dielectric response", "method": {"name": "r²SCAN perturbation theory, at 0 K", "program": "dft", "known_error": "In our tests against measurements, in r²SCAN, electronic permittivities of main-group and closed-shell compounds were typically 4% too high (65 crystals), and static ones under 20 were 4% off (85, mostly measured at room temperature)."}, "notes": ["The indices and the reflectance, at normal incidence, hold well below the gap and above the vibrations, and the polarisability is by Clausius and Mossotti's relation. A single permittivity is a mean over directions, and the single index and the reflectance follow from the mean electronic permittivity. The principal indices are listed lowest first, and the birefringence is their spread.", "Tensors have x along a and y in the plane of a and b, and a Born tensor is that of the atom at its site's listed position, with a row for each direction of the field.", "The listed frequencies are harmonic, at Γ and transverse, with each degenerate set given once. Stability away from Γ wasn't calculated.", "The remaining notes are on the crystal's structure and ground state.", "The gap in r²SCAN is typically 20 to 30% too narrow, by our tests."], "caution": "Some of these results are doubtful; see the notes after them.", "values": {"static_permittivity": 11.0, "electronic_permittivity": 4.85, "ionic_permittivity": 6.16, "refractive_index": 2.2, "principal_refractive_indices": [2.198, 2.204, 2.204], "birefringence": 0.006, "reflectance_below_the_gap": 0.141, "electronic_polarisability_Å3_per_formula_unit": 13.2, "static_permittivity_tensor": [[11.0, 0, 0], [0, 11.0, 0], [0, 0, 11.0]], "electronic_permittivity_tensor": [[4.86, 0, 0], [0, 4.86, 0], [0, 0, 4.83]], "born_charges_e": [{"site": "Ca", "mean": 2.33, "tensor": [[2.33, 0, 0], [0, 2.33, 0], [0, 0, 2.34]]}, {"site": "Se", "mean": -2.26, "tensor": [[-2.27, 0, 0], [0, -2.27, 0], [0, 0, -2.25]]}, {"site": "S", "mean": -2.4, "tensor": [[-2.39, 0, 0], [0, -2.39, 0], [0, 0, -2.42]]}], "infrared_active_frequencies_cm-1": [150, 182, 211, 235], "permittivity_that_each_adds": [0.54, 1.21, 3.58, 0.84], "other_optical_frequencies_cm-1": [158, 267], "highest_polar_longitudinal_frequency_cm-1": 318}, "structure": {"cell": {"a": 4.11, "c": 20.158}, "sites": [["Ca", "6c", 0, 0, 0.2471], ["Se", "3a", 0, 0, 0], ["S", "3b", 0, 0, 0.5]], "relaxed_in": "r²SCAN", "starting_structure": "a calculated one from the Alexandria database"}, "ground_state": {"method": "r²SCAN", "program": "dft", "energy_above_hull_meV_per_atom": 7, "magnetic_order": "none"}, "notes_on_the_results": {"notes": ["The k-mesh may be coarse for the vibrations. It wasn't refined further, since a small error in their forces would change the static permittivity by under 4%.", "Of the 6.16 that the ions add to the mean permittivity, 3.58 comes from the vibration at 211 cm⁻¹ (kinetic energy 57% S and 41% Ca), 1.21 from that at 182 cm⁻¹ (54% Se and 45% Ca) and 0.84 from that at 235 cm⁻¹ (82% S and 14% Ca). The lowest vibration that adds 0.1 or more is at 150 cm⁻¹ (56% Se, 27% S and 17% Ca), and adds 0.54. The polar vibrations' mean frequency, weighted by what each adds and taken over inverse squares, is 199 cm⁻¹.", "The lowest optical vibration's kinetic energy is 56% Se, 27% S and 17% Ca, and the highest one's 100% Ca.", "The structure's symmetry forbids piezoelectricity."]}, "run_times": {"this_property": ["r²SCAN DFPT Γ-point phonons, permittivity and Born charges with their ground state (4 atoms, 108 k-points, further k-points of its own for the field's response): 29 s on 4 vCPUs (AMD EPYC)."]}}